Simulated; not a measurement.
{"formula": "Ti2NbSi", "space_group": "P4/mmm", "property": "optical response and colour of a metal", "method": {"name": "r²SCAN", "program": "dft", "known_error": "In our tests on 21 metals, its reflectance near 633 nm missed the measured one by 4 percentage points in the median, but by 19 to 28 in copper, TiN and AuAl₂, and in an earlier test by 38 in VN."}, "notes": ["The spectrum is that of independent particles, without local fields or spin–orbit coupling. The free electrons' damping isn't calculated, but taken as 0.1 eV. The transitions between bands are smeared by 0.1 eV, and their lifetimes, which would smooth peaks and dips, are left out.", "A reflectance is a flat surface's at normal incidence, and the colour is that of its mirror reflection in daylight. They and ε are means over polarisations. The film is free-standing and has that mean ε, and the sunlight is AM1.5G. The sphere is far smaller than the wavelength, and a value for a range is a mean over photon energy.", "The lowest plasmon is taken as the first energy at which ε₁ rises through zero with an ε₂ under 2, or under 5 if that zero is sharp. The strongest peak of energy loss can lie far higher. Over 8 eV ε₁ often grazes zero, so the plasmon can be many eV wide, and another zero could have counted. Its energy hasn't been tested against measurement."], "structure": {"cell": {"a": 4.23, "c": 3.509}, "sites": [["Ti", "2e", 0, 0.5, 0.5], ["Nb", "1a", 0, 0, 0], ["Si", "1c", 0.5, 0.5, 0]], "relaxed_in": "r²SCAN", "starting_structure": "a calculated one from the Alexandria database"}, "values": {"unscreened_plasma_energy_of_free_electrons_eV": 4.38, "least_unscreened_plasma_energy_over_polarisations_eV": 4.22, "polarisation_of_plasmon_and_onset": "none, as they are those of the mean ε", "lowest_plasmon_eV": 18.79, "interband_onset_eV": null, "reflectance_percent": {"450 nm": 55, "550 nm": 58, "633 nm": 60, "650 nm": 60}, "permittivity_at_633_nm": {"ε1": -1.4, "ε2": 27}, "interband_ε2": {"0.5 eV": 46, "0.75 eV": 50, "1 eV": 39, "1.25 eV": 30, "1.5 eV": 33, "2 eV": 26, "3 eV": 16, "5 eV": 10}, "plasmonic_quality_−ε1/ε2_at_633_nm": 0.05, "colour_CIELAB": {"L*": 81, "a*": 0, "b*": 3, "C*": 3}, "sunlight_absorbed_by_an_opaque_piece_percent": 40, "daylight_through_a_10_nm_film_percent": 18, "width_of_hyperbolic_range_eV": 0.0, "absorption_of_a_small_sphere_in_water_um2_per_um3": {"400 to 700 nm": 13, "700 to 1350 nm": 4.1}, "mean_interband_ε2_from_800_to_2500_nm": 39}, "ground_state": {"method": "r²SCAN", "program": "dft", "energy_above_hull_meV_per_atom": 74, "magnetic_order": "none"}, "notes_on_the_results": {"notes": ["The free electrons' plasma energy is 4.38 eV (4.2 across c and 4.7 along c). The mean ε₁ first rises through zero at 1.19 eV, but with an ε₂ of 32 that is too damped to count as a plasmon. The lowest zero that is sharp, or has little loss, is the plasmon at 18.79 eV.", "Up to 8 eV, the mean ε₂ of the transitions between bands has a local peak of 16 at 4.6 eV. It is already over 1 at 0.3 eV, the lowest energy that is looked at, so no onset is given. A clear window, in which it stays under 1 just above the plasmon, is looked for only where the plasmon lies under 5 eV.", "At 633 nm, by axis, ε is 1.9 + 27i across c and −8.2 + 27i along c. Depending on the polarisation, it reflects 57% across c and 64% along c, a contrast of 7 points.", "The absorption of a small sphere of it in water has no strong, clear peak between 0.5 and 5 eV, but rises to 52 μm² per μm³ by 5 eV. The sphere's plasmon needs ε₁ near −3.5 and a small ε₂.", "From 1.41 eV to 2.20 eV, ε₁ is negative for one polarisation and positive for another, and that is the widest of several such stretches. But to count as hyperbolic it has to be larger in size than ε₂ in both, and no such range is 0.05 eV wide. Within that stretch it comes nearest at 1.64 eV, where ε is 5.8 + 33i across c and −6.6 + 37i along c.", "The remaining notes are on the crystal's structure and ground state.", "Another structure of this formula, one from Alexandria in space group Cmcm, lies 48 meV per atom below the crystal."]}, "run_times": {"this_property": ["r²SCAN single point with independent-particle optics (4 atoms, 900 k-points, 225-point k-mesh for the optics, 56 bands, k·p interpolation between the k-points): 39 s on 4 vCPUs (Intel Xeon)."]}}